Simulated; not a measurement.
{"formula": "CaAg3In2", "space_group": "Cmcm", "property": "Bader charges", "method": {"name": "r²SCAN, with Bader's analysis of the density", "program": "our DFT code", "known_error": "In our tests on over 100 crystals, our DFT code's and VASP's mean charges of an element differed by 0.01 e in the median, and by about 0.3 e at most, in perchlorates, where our DFT code's match a calculation with all the electrons."}, "notes": ["Sites are numbered by element in the order of the structure's list, and are given only where an element's atoms differ by 0.05 e or more.", "A Bader charge is not an oxidation state: in a salt it's usually smaller, and in an alloy it also counts how the atoms share the space.", "Our own script averages the atoms' charges, and gives any maximum of the density on a bond between two like atoms of a non-metal or metalloid to those atoms.", "Electrons between the atoms, as in an electride, count as an atom's unless the density has a maximum there."], "caution": "The crystal's structure or ground state is in some doubt; see the notes after the results.", "structure": {"cell": {"a": 10.74, "b": 8.484, "c": 6.064}, "sites": [["Ca", "4c", 0, 0.1519, 0.25], ["Ag", "4c", 0, 0.5179, 0.25], ["Ag", "8g", 0.1344, 0.793, 0.25], ["In", "8e", 0.2772, 0, 0]], "relaxed_in": "r²SCAN", "starting_structure": "a guess, made by putting other elements into a known structure and scaling its cell"}, "values": {"mean_charges_e": {"Ca": 1.43, "Ag": -0.54, "In": 0.1}, "charges_of_unlike_sites_e": {"Ag1": -0.44, "Ag2": -0.59}, "mean_basin_volumes_Å3": {"Ca": 16.1, "Ag": 24.7, "In": 24.0}}, "ground_state": {"method": "r²SCAN", "program": "our DFT code", "energy_above_hull_meV_per_atom": 111, "magnetic_order": "none"}, "notes_on_the_results": {"notes": ["The remaining notes are on the crystal's structure and ground state.", "The crystal's relaxation moved far from the starting structure.", "Another structure of this formula, one from Alexandria in space group C2/m, lies 77 meV per atom below the crystal."]}, "run_times": {"this_property": ["Our DFT code, r²SCAN single point with Bader charges (12 atoms, 336 k-points): 33 s on 16 vCPUs (Intel Xeon)."]}}